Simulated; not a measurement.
{"material": "Sn on AlGaN₂(0001)", "family": "contacts to nitride semiconductors", "design": {"semiconductor": "AlGaN2", "face": "(0001)", "contact": "Sn"}, "name": "Sn on AlGaN₂(0001)", "semiconductor": "AlGaN2", "semiconductor_face": "(0001)", "contact": "Sn", "contact_structure": "white tin", "contact_space_group": "I4_1/amd", "spin": "none, so any magnetic order is left out", "terminating_element": null, "segregated_element": null, "method": "Periodic cells of alternating semiconductor and contact, each with two interfaces and its own orientation of the contact, which takes the strain. The learned potential PET-MAD chose each cell's endings and arrangement. Our DFT code then relaxed all but the semiconductor's middle in r²SCAN (PAW, 480 eV). A barrier joins r²SCAN's Fermi level to the bulk's HSE06 band edges through the electrostatic potential in that middle, with spin–orbit coupling in the valence edge. It is the named face's, and the interface energy is the mean of that face's and the opposite one's. The interface energy is against the bulk semiconductor and the strained contact, whose strain energy is the learned potential's, at the chemical potentials given, which are in the middle of any range that is left free, and against the pure element for any added atoms. That with no reservoir has each cell at the potentials that favour it least, of those that the two crystals allow with the difference between the two mixed elements held as given. A relaxation has settled once its forces are under 0.12 eV/Å and the next step promises under 0.03 eV, or once they are under 0.35 eV/Å and two steps have gained under 0.03 eV.", "check_against_measurements": {"summary": "This method failed its comparison with measurements on such contacts. Against published electron barriers of 13 contacts on GaN and AlN, it was 1.16 eV off (root mean square), though studies of n-type and p-type layers differ by more than that among themselves. Within one study, the difference between two contacts was 1.00 eV off, which is worse than the 0.42 eV of predicting none. AlGaN₂, BN, most compounds and interface energies are unchecked. That comparison came before the search was made to favour stoichiometric faces, and a rerun of most of its cases was still worse than predicting none. The calculated gaps of GaN and AlN are 3.15 and 5.61 eV, against a measured 3.43 (Liu et al., MRS Proceedings) and 6.02 (Physical Review B 82, 075208, 2010). So these values are this method's, and aren't known to be a real contact's.", "properties": {}}, "notes": ["with one cell, the barrier is that of the arrangement found, and another search could give a different one", "across this face the ordered alloy is a stack of pure planes, and each face is tried with only three of its four endings, so which parent compound's layer the contact meets, and a surplus of up to a plane, needn't be a preference", "on this polar face the barrier is rough, as the potential's slope in the semiconductor's middle is followed in a straight line to the face", "every interface is clean and at 0 K; the search lets the outer 3 to 4 Å of each crystal mix, which for a reactive metal can take up most or all of the contact, as that may be only 11 Å thick", "the search is short and can miss the lowest arrangement, and the barriers have no image lowering or band bending", "the k-mesh is shifted to leave out the zone's centre, so states at a band's very edge aren't sampled; a negative barrier means that the Fermi level lies in the band, and its size is rough", "VASP supplied the band edges' small steps from the k-mesh to the true extrema, and the spin–orbit shift", "the two mixed elements' chemical potentials differ as the energies of formation of AlN and GaN do, or as nearly as the contact allows", "in choosing the cells, any more or less N than a stoichiometric face has was priced at whichever end of the semiconductor's range of chemical potentials favours it least", "AlGaN₂ is an ordered crystal, which stands for the alloy with equal parts", "the search could add or remove outer atoms, so the element that meets the contact needn't be the one that usually ends this face"], "electron_barrier_eV": 1.71, "hole_barrier_eV": 2.47, "hse06_band_gap_eV": 4.18, "interface_energy_J_per_m2": 1.29, "interface_energy_with_no_reservoir_J_per_m2": 1.29, "values_are": "means over the cells", "cells_without_a_result": 0, "barrier_standard_error_eV": 0.27, "barrier_standard_error_is": "from the 0.27 eV by which such a contact's cells usually scatter", "chemical_potentials_against_the_elements_eV": {"Al": -2.6, "Ga": -0.65, "N": -0.65, "Sn": 0.0}, "cells": [{"contact_face": "(110)", "contact_strains_percent": [5.8, -2.2], "area_angstrom2": 68.5, "formula": "Al32Ga40N72Sn42", "electron_barrier_eV": 1.71, "hole_barrier_eV": 2.47, "interface_energy_J_per_m2": 1.29, "rough_electron_barrier_at_the_opposite_face_eV": 2.31, "k_mesh": [4, 4, 1], "largest_force_eV_per_angstrom": 0.106, "relaxation_settled": true, "thickest_mixed_layer_angstrom": 0.0, "contact_atoms": 42, "contact_atoms_over_3.6_angstrom_from_the_semiconductors": 29, "structure_from_the_learned_potential": {"lattice_angstrom": [[6.291, 0.0, 0.0], [0.0, 10.896, 0.0], [2.296, -4.244, 40.671]], "species": ["Sn", "Sn", "Sn", "Sn", "Sn", "Sn", "Sn", "Sn", "Sn", "Sn", "Sn", "N", "N", "N", "N", "N", "N", "N", "N", "Ga", "Ga", "Ga", "Ga", "Ga", "Ga", "Ga", "Ga", "N", "N", "N", "N", "N", "N", "N", "N", "Al", "Al", "Al", "Al", "Al", "Al", "Al", "Al", "N", "N", "N", "N", "N", "N", "N", "N", "Ga", "Ga", "Ga", "Ga", "Ga", "Ga", "Ga", "Ga", "N", "N", "N", "N", "N", "N", "N", "N", "Al", "Al", "Al", "Al", "Al", "Al", "Al", "Al", "N", "N", "N", "N", "N", "N", "N", "N", "Ga", "Ga", "Ga", "Ga", "Ga", "Ga", "Ga", "Ga", "N", "N", "N", "N", "N", "N", "N", "N", "Al", "Al", "Al", "Al", "Al", "Al", "Al", "Al", "N", "N", "N", "N", "N", "N", "N", "N", "Ga", "Ga", "Ga", "Ga", "Ga", "Ga", "Ga", "Ga", "N", "N", "N", "N", "N", "N", "N", "N", "Al", "Al", "Al", "Al", "Al", "Al", "Al", "Al", "N", "N", "N", "N", "N", "N", "N", "N", "Ga", "Ga", "Ga", "Ga", "Ga", "Ga", "Ga", "Ga", "Sn", "Sn", "Sn", "Sn", "Sn", "Sn", "Sn", "Sn", "Sn", "Sn", "Sn", "Sn", "Sn", "Sn", "Sn", "Sn", "Sn", "Sn", "Sn", "Sn", "Sn", "Sn", "Sn", "Sn", "Sn", "Sn", "Sn", "Sn", "Sn", "Sn", "Sn"], "cartesian_positions_angstrom": [[4.849, 9.903, -15.236], [2.09, 5.791, -15.66], [-0.315, 3.472, -15.452], [2.451, 0.83, -15.134], [6.333, 5.495, -12.703], [3.216, 5.38, -12.715], [1.604, 8.272, -12.656], [0.132, 10.916, -12.686], [1.58, 2.698, -12.661], [4.621, 2.51, -12.689], [4.654, 8.143, -12.68], [6.291, 5.453, -10.517], [3.146, 5.442, -10.523], [1.568, 8.177, -10.504], [4.712, 8.174, -10.52], [4.717, 2.715, -10.522], [1.572, 2.724, -10.493], [6.294, 10.886, -10.522], [3.14, 10.898, -10.51], [6.286, 7.276, -9.848], [1.573, 4.539, -9.845], [4.72, 4.527, -9.859], [4.675, 10.021, -9.885], [3.14, 7.263, -9.85], [3.143, 1.76, -9.856], [1.615, 10.019, -9.858], [6.288, 1.804, -9.846], [6.288, 7.261, -7.9], [1.572, 4.542, -7.898], [4.719, 4.538, -7.906], [3.145, 7.261, -7.902], [6.289, 1.813, -7.898], [3.146, 1.825, -7.887], [4.725, 9.982, -7.902], [1.566, 9.982, -7.889], [3.147, -0.003, -7.331], [4.718, 8.179, -7.318], [1.57, 8.176, -7.315], [3.147, 5.447, -7.315], [1.575, 2.72, -7.316], [6.289, 5.448, -7.315], [4.714, 2.72, -7.314], [6.289, 10.885, -7.317], [-0.002, 0.002, -5.426], [3.145, 0.0, -5.433], [1.57, 2.725, -5.429], [-0.002, 5.447, -5.43], [4.718, 2.725, -5.428], [3.145, 5.446, -5.43], [1.571, 8.169, -5.427], [4.716, 8.17, -5.43], [4.716, 9.989, -4.76], [1.573, 9.99, -4.761], [-0.001, 1.816, -4.758], [4.717, 4.539, -4.756], [3.144, 1.815, -4.76], [1.571, 4.539, -4.757], [-0.002, 7.264, -4.757], [3.144, 7.264, -4.758], [4.718, 9.988, -2.798], [1.573, 9.988, -2.798], [0.0, 1.816, -2.798], [4.718, 4.54, -2.798], [3.145, 1.816, -2.798], [1.573, 4.54, -2.798], [0.0, 7.264, -2.798], [3.145, 7.264, -2.798], [0.0, 0.0, -2.226], [3.145, 0.0, -2.226], [1.573, 2.724, -2.226], [0.0, 5.448, -2.226], [4.718, 2.724, -2.226], [3.145, 5.448, -2.226], [1.573, 8.172, -2.226], [4.718, 8.172, -2.226], [0.0, 0.0, -0.334], [3.145, 0.0, -0.334], [1.573, 2.724, -0.334], [0.0, 5.448, -0.334], [4.718, 2.724, -0.334], [3.145, 5.448, -0.334], [1.573, 8.172, -0.334], [4.718, 8.172, -0.334], [4.718, 9.988, 0.334], [1.573, 9.988, 0.334], [0.0, 1.816, 0.334], [4.718, 4.54, 0.334], [3.145, 1.816, 0.334], [1.573, 4.54, 0.334], [0.0, 7.264, 0.334], [3.145, 7.264, 0.334], [4.718, 9.988, 2.3], [1.573, 9.988, 2.3], [0.0, 1.816, 2.3], [4.718, 4.54, 2.3], [3.145, 1.816, 2.3], [1.573, 4.54, 2.3], [0.0, 7.264, 2.3], [3.145, 7.264, 2.3], [0.0, 0.0, 2.872], [3.145, 0.0, 2.872], [1.573, 2.724, 2.872], [0.0, 5.448, 2.872], [4.718, 2.724, 2.872], [3.145, 5.448, 2.872], [1.573, 8.172, 2.872], [4.718, 8.172, 2.872], [0.001, 0.002, 4.778], [3.147, 0.002, 4.775], [1.576, 2.721, 4.778], [-0.001, 5.446, 4.773], [4.719, 2.724, 4.776], [3.144, 5.448, 4.771], [1.569, 8.175, 4.772], [4.712, 8.176, 4.774], [4.718, 9.992, 5.425], [1.576, 9.99, 5.423], [0.0, 1.819, 5.427], [4.715, 4.541, 5.423], [3.15, 1.815, 5.431], [1.574, 4.54, 5.42], [-0.004, 7.265, 5.411], [3.139, 7.263, 5.417], [1.576, 4.538, 7.396], [6.278, 7.262, 7.38], [0.006, 1.821, 7.411], [3.13, 7.262, 7.393], [3.159, 1.813, 7.418], [4.722, 9.992, 7.408], [1.583, 9.988, 7.406], [4.711, 4.542, 7.405], [-0.0, 5.449, 7.934], [4.727, 2.735, 7.966], [0.012, -0.0, 7.946], [3.14, 5.453, 7.957], [1.554, 8.167, 7.938], [4.705, 8.166, 7.929], [1.586, 2.726, 7.95], [3.151, -0.002, 7.969], [0.006, 5.448, 9.833], [4.68, 8.159, 9.825], [0.03, 0.001, 9.859], [4.74, 2.754, 9.899], [1.604, 2.725, 9.859], [1.516, 8.161, 9.848], [3.132, 5.464, 9.886], [3.162, -0.008, 9.911], [4.723, 4.588, 10.544], [1.585, 9.957, 10.556], [0.034, 1.825, 10.494], [4.748, 9.96, 10.492], [6.236, 7.253, 10.516], [3.105, 7.284, 10.522], [3.167, 1.824, 10.549], [1.562, 4.541, 10.52], [5.891, 9.478, 12.997], [2.605, 8.525, 13.046], [5.122, 6.133, 13.023], [0.063, 1.514, 13.208], [3.385, 2.176, 13.246], [1.301, 4.35, 13.22], [3.063, 5.544, 15.216], [5.343, 3.413, 15.352], [0.559, 7.553, 15.196], [4.062, 9.744, 15.383], [1.902, 1.04, 15.483], [5.274, 0.96, 17.284], [0.23, 5.316, 17.428], [1.403, 9.581, 17.362], [2.62, 3.236, 17.354], [4.034, 7.45, 17.32], [1.869, 6.82, 19.39], [3.084, 0.262, 19.334], [4.38, 4.504, 19.457], [5.581, 8.932, 19.43], [0.557, 2.414, 19.412], [0.466, 0.032, 21.409], [1.707, 4.406, 21.407], [3.045, 8.799, 21.394], [4.187, 2.134, 21.505], [5.464, 6.572, 21.422], [3.318, 5.759, 23.571], [4.787, 9.874, 23.626], [5.815, 3.753, 23.556], [0.946, 7.965, 23.391], [1.767, 1.714, 23.484]]}, "structure_relaxed_in_r2scan": {"lattice_angstrom": [[6.291, 0.0, 0.0], [0.0, 10.896, 0.0], [2.267, -4.355, 40.783]], "species": ["Sn", "Sn", "Sn", "Sn", "Sn", "Sn", "Sn", "Sn", "Sn", "Sn", "Sn", "N", "N", "N", "N", "N", "N", "N", "N", "Ga", "Ga", "Ga", "Ga", "Ga", "Ga", "Ga", "Ga", "N", "N", "N", "N", "N", "N", "N", "N", "Al", "Al", "Al", "Al", "Al", "Al", "Al", "Al", "N", "N", "N", "N", "N", "N", "N", "N", "Ga", "Ga", "Ga", "Ga", "Ga", "Ga", "Ga", "Ga", "N", "N", "N", "N", "N", "N", "N", "N", "Al", "Al", "Al", "Al", "Al", "Al", "Al", "Al", "N", "N", "N", "N", "N", "N", "N", "N", "Ga", "Ga", "Ga", "Ga", "Ga", "Ga", "Ga", "Ga", "N", "N", "N", "N", "N", "N", "N", "N", "Al", "Al", "Al", "Al", "Al", "Al", "Al", "Al", "N", "N", "N", "N", "N", "N", "N", "N", "Ga", "Ga", "Ga", "Ga", "Ga", "Ga", "Ga", "Ga", "N", "N", "N", "N", "N", "N", "N", "N", "Al", "Al", "Al", "Al", "Al", "Al", "Al", "Al", "N", "N", "N", "N", "N", "N", "N", "N", "Ga", "Ga", "Ga", "Ga", "Ga", "Ga", "Ga", "Ga", "Sn", "Sn", "Sn", "Sn", "Sn", "Sn", "Sn", "Sn", "Sn", "Sn", "Sn", "Sn", "Sn", "Sn", "Sn", "Sn", "Sn", "Sn", "Sn", "Sn", "Sn", "Sn", "Sn", "Sn", "Sn", "Sn", "Sn", "Sn", "Sn", "Sn", "Sn"], "cartesian_positions_angstrom": [[4.729, 9.968, -15.386], [2.037, 5.69, -15.689], [-0.555, 3.587, -15.79], [2.31, 0.83, -15.276], [6.305, 5.487, -12.681], [3.164, 5.43, -12.704], [1.601, 8.236, -12.658], [0.072, 10.908, -12.694], [1.619, 2.728, -12.688], [4.71, 2.657, -12.719], [4.655, 8.162, -12.674], [6.296, 5.457, -10.491], [3.151, 5.446, -10.495], [1.574, 8.175, -10.488], [4.718, 8.17, -10.498], [4.733, 2.724, -10.509], [1.586, 2.719, -10.499], [6.299, 10.89, -10.509], [3.148, 10.894, -10.481], [6.293, 7.276, -9.838], [1.578, 4.533, -9.848], [4.724, 4.529, -9.849], [4.685, 10.017, -9.881], [3.145, 7.266, -9.839], [3.161, 1.768, -9.877], [1.616, 10.018, -9.864], [6.299, 1.809, -9.854], [6.292, 7.26, -7.88], [1.574, 4.538, -7.886], [4.722, 4.538, -7.886], [3.148, 7.261, -7.881], [6.295, 1.812, -7.888], [3.151, 1.826, -7.882], [4.729, 9.98, -7.885], [1.568, 9.981, -7.877], [3.15, -0.001, -7.341], [4.722, 8.178, -7.314], [1.573, 8.177, -7.313], [3.148, 5.445, -7.315], [1.581, 2.718, -7.319], [6.293, 5.446, -7.314], [4.719, 2.719, -7.318], [6.293, 10.887, -7.319], [0.001, 0.002, -5.417], [3.148, -0.0, -5.429], [1.574, 2.725, -5.419], [0.002, 5.448, -5.418], [4.722, 2.725, -5.419], [3.147, 5.447, -5.419], [1.574, 8.17, -5.416], [4.719, 8.17, -5.417], [4.718, 9.991, -4.766], [1.576, 9.991, -4.767], [0.002, 1.815, -4.762], [4.72, 4.538, -4.762], [3.148, 1.813, -4.767], [1.574, 4.538, -4.762], [0.001, 7.265, -4.761], [3.147, 7.264, -4.761], [4.718, 9.988, -2.798], [1.573, 9.988, -2.798], [0.0, 1.816, -2.798], [4.718, 4.54, -2.798], [3.145, 1.816, -2.798], [1.573, 4.54, -2.798], [0.0, 7.264, -2.798], [3.145, 7.264, -2.798], [0.0, 0.0, -2.226], [3.145, 0.0, -2.226], [1.573, 2.724, -2.226], [0.0, 5.448, -2.226], [4.718, 2.724, -2.226], [3.145, 5.448, -2.226], [1.573, 8.172, -2.226], [4.718, 8.172, -2.226], [0.0, 0.0, -0.334], [3.145, 0.0, -0.334], [1.573, 2.724, -0.334], [0.0, 5.448, -0.334], [4.718, 2.724, -0.334], [3.145, 5.448, -0.334], [1.573, 8.172, -0.334], [4.718, 8.172, -0.334], [4.718, 9.988, 0.334], [1.573, 9.988, 0.334], [0.0, 1.816, 0.334], [4.718, 4.54, 0.334], [3.145, 1.816, 0.334], [1.573, 4.54, 0.334], [0.0, 7.264, 0.334], [3.145, 7.264, 0.334], [4.718, 9.988, 2.3], [1.573, 9.988, 2.3], [0.0, 1.816, 2.3], [4.718, 4.54, 2.3], [3.145, 1.816, 2.3], [1.573, 4.54, 2.3], [0.0, 7.264, 2.3], [3.145, 7.264, 2.3], [0.0, 0.0, 2.872], [3.145, 0.0, 2.872], [1.573, 2.724, 2.872], [0.0, 5.448, 2.872], [4.718, 2.724, 2.872], [3.145, 5.448, 2.872], [1.573, 8.172, 2.872], [4.718, 8.172, 2.872], [0.008, 0.005, 4.77], [3.153, 0.006, 4.767], [1.582, 2.723, 4.77], [0.004, 5.446, 4.766], [4.726, 2.726, 4.769], [3.15, 5.448, 4.763], [1.575, 8.177, 4.764], [4.718, 8.177, 4.765], [4.725, 9.994, 5.428], [1.583, 9.993, 5.429], [0.007, 1.821, 5.436], [4.72, 4.542, 5.433], [3.157, 1.819, 5.439], [1.58, 4.54, 5.429], [0.001, 7.265, 5.415], [3.145, 7.262, 5.421], [1.586, 4.54, 7.388], [6.289, 7.264, 7.368], [0.017, 1.823, 7.402], [3.14, 7.261, 7.376], [3.172, 1.82, 7.406], [4.735, 9.994, 7.391], [1.596, 9.993, 7.392], [4.721, 4.546, 7.397], [0.011, 5.45, 7.951], [4.741, 2.74, 7.992], [0.024, 0.002, 7.966], [3.149, 5.456, 7.982], [1.567, 8.169, 7.945], [4.713, 8.168, 7.934], [1.597, 2.729, 7.973], [3.168, 0.005, 7.981], [0.024, 5.452, 9.831], [4.687, 8.161, 9.81], [0.047, -0.002, 9.86], [4.767, 2.762, 9.902], [1.622, 2.729, 9.863], [1.536, 8.161, 9.83], [3.143, 5.469, 9.891], [3.192, 0.006, 9.894], [4.738, 4.597, 10.596], [1.615, 9.967, 10.561], [0.056, 1.822, 10.546], [4.766, 9.958, 10.529], [6.249, 7.266, 10.508], [3.121, 7.293, 10.568], [3.193, 1.831, 10.572], [1.577, 4.545, 10.561], [5.823, 9.284, 13.0], [2.601, 8.712, 12.946], [5.174, 6.021, 12.999], [0.172, 1.42, 13.208], [3.468, 2.105, 13.24], [1.306, 4.347, 13.247], [3.209, 5.479, 15.136], [5.468, 3.3, 15.353], [0.831, 7.488, 15.177], [4.091, 9.703, 15.387], [2.054, 1.069, 15.524], [5.268, 0.952, 17.339], [0.12, 5.348, 17.512], [1.197, 9.686, 17.31], [2.499, 3.427, 17.323], [4.072, 7.415, 17.314], [1.857, 6.901, 19.306], [3.043, 0.234, 19.277], [4.333, 4.367, 19.505], [5.609, 8.766, 19.549], [0.555, 2.494, 19.418], [0.293, 0.098, 21.398], [1.379, 4.692, 21.435], [2.934, 8.918, 21.366], [4.149, 2.051, 21.473], [5.076, 6.528, 21.561], [3.263, 5.361, 23.73], [4.763, 9.731, 23.673], [5.768, 3.499, 23.655], [0.916, 7.81, 23.336], [1.849, 1.742, 23.375]]}}], "run_times": ["structure search with the learned potential PET-MAD (186 atoms): 928 s on 16 vCPUs (AMD EPYC).", "r²SCAN relaxation in our DFT code (186 atoms): 397 s on 16 vCPUs (Intel Xeon).", "r²SCAN single point in our DFT code (186 atoms): 973 s on 16 vCPUs (AMD EPYC)."]}